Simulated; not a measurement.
{"formula": "NaHgAuSe2", "space_group": "Pccm", "property": "spin–orbit splittings at the band edges", "method": {"name": "r²SCAN with spin–orbit coupling", "program": "dft", "known_error": "In our tests on 11 semiconductors with no atom heavier than tellurium, r²SCAN's split-off energies were typically 5% under the measured ones (in Carrier and Wei, arXiv:cond-mat/0403409), while its gaps are usually too narrow, and its spin splittings have had only one test against measurement (Sakano et al., arXiv:1205.3005)."}, "notes": ["The bands, and so the gap, were made self-consistent with spin–orbit coupling, with no atom moved.", "The crystal has an inversion, which with time reversal keeps every level twofold, so no band's spins are split.", "Coordinates of k are in the reciprocal axes of the conventional cell.", "The remaining notes are on the crystal's structure and ground state.", "The gap in r²SCAN+rVV10 is typically 20 to 30% too narrow, by our tests."], "structure": {"cell": {"a": 5.133, "b": 6.685, "c": 7.413}, "sites": [["Na", "2e", 0, 0, 0.25], ["Hg", "2h", 0.5, 0.5, 0.25], ["Au", "2d", 0.5, 0, 0], ["Se", "4q", 0.2223, 0.2948, 0]], "relaxed_in": "r²SCAN+rVV10", "starting_structure": "a calculated one from the Alexandria database"}, "values": {"r²SCAN_gap_without_the_coupling_eV": 1.51, "r²SCAN_gap_with_the_coupling_eV": 1.45, "valence_top_at": "near k = (0.5, 0.5, 0.08)", "conduction_bottom_at": "Γ", "valence_spin_splitting_meV": 0, "valence_spin_splitting_coefficient_α_eV_Å": 0, "conduction_spin_splitting_meV": 0, "conduction_spin_splitting_coefficient_α_eV_Å": 0}, "ground_state": {"method": "r²SCAN+rVV10", "program": "dft", "energy_above_hull_meV_per_atom": 44, "magnetic_order": "none"}, "notes_on_the_results": {"notes": ["Without the coupling, neither edge is a threefold level that lies clear of the other bands, so no split-off energy is given.", "The remaining notes are on the crystal's structure and ground state.", "The crystal's relaxation began in space group P2/c with 10 atoms in the primitive cell, and ended within 0.03 Å of the higher symmetry of space group Pccm."]}, "run_times": {"this_property": ["r²SCAN single point, 2 runs (10 atoms): 24 s (40 k-points) and 51 s (144 k-points) on 4 vCPUs (Intel Xeon).", "r²SCAN single point with band energies (10 atoms, 40 k-points, bands at 88 k-points): 16 s on 16 vCPUs (Intel Xeon).", "r²SCAN single point with band energies, 2 runs (10 atoms, 40 k-points): 6 s (bands at 26 k-points) and 25 s (bands at 10 k-points) on 4 vCPUs.", "r²SCAN+SOC single point with band energies (10 atoms, 40 k-points, with a search for the band edges over many further k-points): 32 s on 16 vCPUs (Intel Xeon).", "Together these used 20 vCPU-minutes."]}}